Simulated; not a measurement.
{"formula": "PdV4Se8", "space_group": "F-43m", "property": "magnetic ground state among collinear orders", "method": {"name": "r²SCAN", "program": "dft", "known_error": "On metals of V to Ni other than oxides and halides in our tests, it told rightly whether a magnet has a net moment or is an antiferromagnet in 82 of 96, made strong magnets' net moments 14% too large on average, and gave moments to 13 of 22 that have no magnetic order. Its competing phases and elements may have used any of our builds. Put on one zero, their energies agreed within 0.13 meV per atom in nine of ten, but about one magnetic run in fifty ended in another state."}, "notes": ["The moments are spins alone, and a site's is that within a sphere whose radius is about 0.4 of its atom's shortest bond.", "A label such as Se1 counts that element's sites, in the structure's order.", "The polarisation is averaged over about 0.1 eV.", "Moments that are too large can reverse the polarisation's sign, as they do in iron.", "In our tests r²SCAN made most magnetic metals' net moments too large, a few by over half. A weak moment can be several times too large, and even a large one may not be real.", "Without a U, r²SCAN can turn an insulating sulfide or selenide with moments into a metal, as r²SCAN did GaV₄S₈ in our tests, though most such metals had no gap in HSE06 either."], "caution": "Some of these results are doubtful; see the notes after them.", "values": {"magnetic_order": "ferromagnetic", "kind_of_order_is_decided_in_this_method": true, "net_moment_μB_per_formula_unit": 6.81, "magnetisation_T": 0.29, "site_moments_μB": {"Pd": 0.14, "V": 1.58, "Se1": -0.05, "Se2": -0.13}, "spin_polarisation_at_fermi_level_percent": 27, "list_of_orders": [{"order": "parallel spins", "energy_meV_per_magnetic_atom": 0}, {"order": "spins opposed in none of the V–V pairs at 3.18 Å, half at 4.08 Å and half at 6.30 Å", "energy_meV_per_magnetic_atom": 13.0}, {"order": "spins opposed in none of the V–V pairs at 3.18 Å, 2/3 at 4.08 Å and 2/3 at 6.30 Å", "energy_meV_per_magnetic_atom": 15.2}, {"order": "spins opposed in 2/3 of the V–V pairs at 3.18 Å, none at 4.08 Å and 2/3 at 6.30 Å", "energy_meV_per_magnetic_atom": 161}]}, "structure": {"cell": {"a": 10.269}, "sites": [["Pd", "4a", 0, 0, 0], ["V", "16e", 0.3905, 0.3905, 0.3905], ["Se", "16e", 0.1381, 0.1381, 0.1381], ["Se", "16e", 0.6281, 0.6281, 0.6281]], "relaxed_in": "r²SCAN", "starting_structure": "a calculated one from the Alexandria database"}, "ground_state": {"method": "r²SCAN", "program": "dft", "energy_above_hull_meV_per_atom": 60}, "notes_on_the_results": {"notes": ["By their coarse meshes of k-points, the list's energies can be several meV off.", "In a separate calculation of its elastic constants at 0 K, a strain lowered the structure's energy, so it came out mechanically unstable. These values are for it undistorted.", "This is the lowest state found from seven collinear starts. The list's distances and energies, per V, are from rougher runs with fewer k-points, on the structure relaxed from parallel spins. With the two compared states relaxed and with the full k-points, the best other state lies 12.8 meV per V higher. The list leaves out further states, from +164 up.", "It isn't a half-metal: the majority spin has a gap of 0.06 eV, but the Fermi level lies 0.24 eV below it."]}}